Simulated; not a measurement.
{"formula": "YScPt4Ga2", "space_group": "P-6m2", "property": "orbital make-up of the electronic states", "method": {"name": "r²SCAN, with Löwdin's projections of the states", "program": "our DFT code", "known_error": "In our tests on 61 crystals, our DFT code and VASP agreed within 0.05 eV on a centre and 1 point on a share nine times in ten, but another choice of orbitals often changes a share by 10 to 60% of itself, and typically moves a centre by 0.1 eV, or by 0.3 for an early metal's d and 0.7 for a metal's p."}, "notes": ["Our DFT code projects the states on free atoms' orbitals, made orthogonal by Löwdin's method, and our own script averages over energy, so counts and shares are approximate.", "A shell's centre is the mean energy of the middle 80% of its filled states, over all its element's atoms, and its marks are the means around their 10% and 90% points. Its count includes its share of the bonds, so a formally empty shell has one too.", "Energies are from the Fermi level, and states are counted down to −12 eV, or −17 for Y 4d, Sc 3d, Ga 4s and Ga 4p. A shell may have gaps between its marks, so its centre is a mean and needn't be a level. Weight in a distant band can pull a mark far out, and the centre too.", "Densities of states are of both spins, and are converged to about 5%, except beside narrow peaks and in dips. Those at the Fermi level are averaged over about 0.1 eV, so beside a steep edge they take in its tail.", "The rest of the states lies in shells that aren't named, such as most elements' outer s, or in no orbital, as between the atoms. Most metals' empty p shells aren't projected on, so their neighbours' counts and shares take in part of that weight.", "The d shells of Y and Sc are wide enough to take in part of the neighbours' states, so their weight in the filled states and at the Fermi level can be too high.", "These states are calculated without spin–orbit coupling, which would split Pt 5d."], "values": {"filled_shells": {"Y 4d": {"electrons_per_atom": 2.0, "centre_eV": -2.87, "lower_mark_eV": -6.5, "upper_mark_eV": -0.4}, "Sc 3d": {"electrons_per_atom": 1.7, "centre_eV": -2.62, "lower_mark_eV": -5.8, "upper_mark_eV": -0.3}, "Pt 5d": {"electrons_per_atom": 9.0, "centre_eV": -3.52, "lower_mark_eV": -5.3, "upper_mark_eV": -1.7}, "Ga 4s": {"electrons_per_atom": 1.2, "centre_eV": -7.1, "lower_mark_eV": -9.1, "upper_mark_eV": -1.5}, "Ga 4p": {"electrons_per_atom": 2.3, "centre_eV": -3.76, "lower_mark_eV": -6.4, "upper_mark_eV": -0.5}}, "states_at_the_fermi_level_per_eV_per_atom": 0.5, "mean_states_per_eV_per_atom_in_ranges_from_the_fermi_level": {"−1.5 to 0 eV": 0.48, "−0.3 to 0 eV": 0.48, "0 to 0.3 eV": 0.51, "0 to 1.5 eV": 0.35}, "shares_at_the_fermi_level_percent": {"Ga 4p": 32, "Pt 5d": 19, "Sc 3d": 16, "Y 4d": 14, "Ga 4s": 2, "the rest": 17}, "states_at_the_fermi_level_per_eV_per_atom_of_its_element": {"Y 4d": 0.55, "Sc 3d": 0.64, "Pt 5d": 0.19, "Ga 4s": 0.044, "Ga 4p": 0.64}}, "structure": {"cell": {"a": 4.305, "c": 8.908}, "sites": [["Y", "1a", 0, 0, 0], ["Sc", "1d", "1/3", "2/3", 0.5], ["Pt", "2g", 0, 0, 0.3442], ["Pt", "2h", "1/3", "2/3", 0.1739], ["Ga", "2i", "2/3", "1/3", 0.2567]], "relaxed_in": "r²SCAN", "starting_structure": "a calculated one from the Open Quantum Materials Database"}, "ground_state": {"method": "r²SCAN", "program": "our DFT code", "energy_above_hull_meV_per_atom": 20, "magnetic_order": "none"}, "notes_on_the_results": {"notes": ["Within 1.5 eV of the Fermi level the density of states, per eV and atom and averaged over about 0.1 eV, is highest (0.84) at −1.45 eV. Within 1.5 eV of the Fermi level it is lowest (0.17) at +1.00 eV."]}, "run_times": {"this_property": ["Our DFT code, r²SCAN single point with density of states (8 atoms, 400 k-points, 2,592-point k-mesh for the density of states): 76 s on 4 vCPUs (AMD EPYC)."]}}